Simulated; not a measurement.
{"formula": "Ba(OH)2·H2O", "space_group": "Pmc2_1", "property": "refractive index and optical absorption", "method": {"name": "r²SCAN+rVV10 by independent particles, moved to HSE06's gap, without excitons, local fields, phonons or spin–orbit coupling", "program": "dft", "known_error": "In our tests on 54 crystals with direct gaps over 1.2 eV, it missed the refractive index measured below the gap by 3% on average, while Abbe numbers were about a quarter too high, and absorption near the edge was often only half the measured."}, "notes": ["Local fields would lower the index and the absorption most for light polarised perpendicular to its layers. In our tests on four layered semiconductors, that index less the one within the layers was 0.2 to 0.6 too high, so a large birefringence may be half the real one, and a small one many times too small or of the wrong sign.", "The onsets share the error of HSE06's gap. In our tests on 19 crystals other than halides to which it gave over 6 eV, HSE06 missed the measured gap, mostly an edge of absorption, by 0.65 eV on average, and was usually too narrow.", "The remaining notes are on the crystal's structure and ground state.", "A crystal with this formula and space group has been made, but this one began from another, predicted structure, and needn't have the same arrangement of atoms.", "The gap in r²SCAN+rVV10 is typically 20 to 30% too narrow, by our tests."], "structure": {"cell": {"a": 3.974, "b": 6.872, "c": 5.82}, "sites": [["Ba", "2a", 0, 0.1813, 0], ["O", "2a", 0, 0.2771, 0.5017], ["O", "2b", 0.5, 0.0128, 0.7416], ["O", "2b", 0.5, 0.4727, 0.9461], ["H", "2b", 0.5, 0.0965, 0.6082], ["H", "2b", 0.5, 0.4788, 0.7795], ["H", "4c", 0.1992, 0.3662, 0.4844]], "relaxed_in": "r²SCAN+rVV10", "starting_structure": "a calculated one from the Alexandria database"}, "values": {"refractive_index_at_long_wavelengths": 1.66, "electronic_permittivity": 2.74, "refractive_index_at_589_nm": 1.67, "refractive_index_at_589_nm_by_polarisation": {"along a": 1.7, "along b": 1.66, "along c": 1.65}, "birefringence_at_long_wavelengths": 0.044, "birefringence_at_589_nm": 0.047, "abbe_number": 64, "onset_of_direct_absorption_at_1_per_μm_eV": 6.56, "onset_above_band_gap_eV": 0.43, "onset_of_direct_absorption_at_10_per_μm_eV": 7.69, "direct_absorption_at_589_nm_per_μm": 0, "efficiency_of_an_ideal_solar_cell_0.5_μm_thick_by_direct_absorption_percent": 0.0}, "ground_state": {"method": "r²SCAN+rVV10", "program": "dft", "energy_above_hull_meV_per_atom": 2, "magnetic_order": "none"}, "notes_on_the_results": {"notes": ["Every transition is moved up by 1.22 eV, which makes the least direct gap 6.13 eV, as in HSE06. That is also its band gap.", "The transition across r²SCAN+rVV10's least direct gap, at Γ, is weak: its Kane energy 2|p|²/m is 0.07 eV, as a mean over polarisations (0.00 along a, 0.00 along b and 0.20 along c). The first transition at that point whose mean Kane energy is 1 eV or more lies 0.34 eV higher.", "Direct absorption that is under 1 per μm, but can still matter in a thick piece, begins at the least direct gap of 6.13 eV.", "Some polarisation reaches 1 per μm at 6.48 eV, and at 7.04 eV all of them do, a spread of 0.55 eV. By axis, it is first reached at 6.48 eV along a, 6.76 eV along b and 7.04 eV along c.", "Up to 13 eV, the mean ε₂, smoothed by 0.1 eV, has peaks of 3.2 at 9.6 eV and 2.5 at 11.4 eV."]}, "run_times": {"this_property": ["HSE06 single point with band energies (16 atoms, 32 k-points, bands at 1 k-point): 12 s on 16 vCPUs (Intel Xeon).", "r²SCAN+rVV10 single point with independent-particle optics (16 atoms, 108 k-points, 82 bands, k·p interpolation between the k-points): 50 s on 4 vCPUs (Intel Xeon).", "r²SCAN+rVV10 single point with independent-particle optics (16 atoms, 108 k-points, 1 k-point for the optics, 37 empty bands): 31 s on 4 vCPUs (Intel Xeon).", "Together these used 8.6 vCPU-minutes."]}}